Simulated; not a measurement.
{"formula": "Sb(SO4)F3", "space_group": "P2_12_12_1", "property": "refractive index and optical absorption", "method": {"name": "r²SCAN+rVV10 by independent particles, moved to HSE06's gap, without excitons, local fields, phonons or spin–orbit coupling", "program": "dft", "known_error": "In our tests on 54 crystals with direct gaps over 1.2 eV, it missed the refractive index measured below the gap by 3% on average, while Abbe numbers were about a quarter too high, and absorption near the edge was often only half the measured."}, "notes": ["If p, d or f levels of Sb form a band edge, spin–orbit coupling mixes them, which can brighten a weak or forbidden transition, though not one that parity forbids, and can shrink the spread between polarisations.", "The remaining notes are on the crystal's structure and ground state.", "The gap in r²SCAN+rVV10 is typically 20 to 30% too narrow, by our tests."], "caution": "The crystal's structure or ground state is in some doubt; see the notes after the results.", "structure": {"cell": {"a": 5.706, "b": 8.361, "c": 10.012}, "sites": [["Sb", "4a", 0.2206, -0.0131, 0.5708], ["S", "4a", 0.0438, 0.8034, 0.8311], ["O", "4a", 0.1804, 0.2086, 0.6534], ["O", "4a", 0.0385, 0.923, 0.9445], ["O", "4a", 0.0085, 0.401, 0.7924], ["O", "4a", 0.2498, 0.2895, 0.3249], ["F", "4a", 0.0358, 1.04, 0.1906], ["F", "4a", 0.2401, 0.2141, -0.0061], ["F", "4a", 0.0309, 0.535, 1.0399]], "relaxed_in": "r²SCAN+rVV10", "starting_structure": "a calculated one from the Materials Project"}, "values": {"refractive_index_at_long_wavelengths": 1.59, "electronic_permittivity": 2.52, "refractive_index_at_589_nm": 1.6, "refractive_index_at_589_nm_by_polarisation": {"along a": 1.61, "along b": 1.6, "along c": 1.6}, "birefringence_at_long_wavelengths": 0.01, "birefringence_at_589_nm": 0.01, "abbe_number": 62, "onset_of_direct_absorption_at_1_per_μm_eV": 5.63, "onset_above_band_gap_eV": 0.6, "onset_of_direct_absorption_at_10_per_μm_eV": 6.68, "direct_absorption_at_589_nm_per_μm": 0, "efficiency_of_an_ideal_solar_cell_0.5_μm_thick_by_direct_absorption_percent": 0.0}, "ground_state": {"method": "r²SCAN+rVV10", "program": "dft", "energy_above_hull_meV_per_atom": 0, "magnetic_order": "none"}, "notes_on_the_results": {"notes": ["Every transition is moved up by 1.18 eV, which makes the least direct gap 5.03 eV, as in HSE06. That is also its band gap.", "The transition across r²SCAN+rVV10's least direct gap, at Γ, is forbidden or nearly so: its Kane energy 2|p|²/m is under 0.01 eV. The first transition at that point whose mean Kane energy is 1 eV or more lies 1.56 eV higher.", "Direct absorption that is under 1 per μm, but can still matter in a thick piece, begins at the least direct gap of 5.03 eV.", "Some polarisation reaches 1 per μm at 5.51 eV, and at 5.84 eV all of them do, a spread of 0.34 eV. By axis, it is first reached at 5.84 eV along a, 5.51 eV along b and 5.62 eV along c.", "Up to 12 eV, the mean ε₂, smoothed by 0.1 eV, has peaks of 1.2 at 7.5 eV and 3.6 at 11.2 eV.", "The onsets share the error of HSE06's gap. In our tests on crystals other than halides to which it gave 4 to 6 eV, HSE06 missed 14 measured band gaps by 0.4 eV on average, nearly always too narrow, and 28 edges of absorption by as much, either way.", "The remaining notes are on the crystal's structure and ground state.", "The crystal's relaxation moved far from the starting structure.", "The crystal's strongest bonds, judged by their lengths, formed chains before its relaxation, and now form a three-dimensional network."]}, "run_times": {"this_property": ["HSE06 single point with band energies (36 atoms, 18 k-points, bands at 6 k-points): 43 s on 16 vCPUs (AMD EPYC).", "r²SCAN+rVV10 single point with independent-particle optics (36 atoms, 54 k-points, 236 bands, k·p interpolation between the k-points): 49 s on 16 vCPUs (AMD EPYC).", "r²SCAN+rVV10 single point with independent-particle optics (36 atoms, 54 k-points, 1 k-point for the optics, 61 empty bands): 49 s on 16 vCPUs (AMD EPYC).", "Together these used 38 vCPU-minutes."]}}